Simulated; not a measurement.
{"formula": "AgAuTa2S4", "space_group": "P-3m1", "property": "plasma frequency and Fermi velocity", "method": {"name": "r²SCAN", "program": "The DFT code and BoltzTraP2 26.3.1", "known_error": "In our tests on 28 metals, its plasma frequencies missed the measured ones by 13% in the median and were mostly too high, most of all in the magnets Fe and FeSn, at 1.7 and 2.6 times the measured."}, "notes": ["BoltzTraP2 interpolated the bands from 423 irreducible k-points. The sums over the Fermi surface are at 300 K, without spin–orbit coupling. The plasma frequency is Drude's, unscreened. All electrons are taken to have one mean free path λ, which isn't calculated. Correlations that make electrons heavier are left out.", "The remaining notes are on the crystal's structure and ground state.", "r²SCAN puts Cu's and Ag's filled d levels too high, so such a compound's gap is typically 0.6 to 1.1 eV too narrow, and can close."], "caution": "Some of these results are doubtful; see the notes after them.", "values": {"plasma_frequency_eV": 1.42, "rms_fermi_velocity_1e5_m_per_s": 3.48, "resistivity_times_mean_free_path_1e-16_ohm_m2": 88.7, "lowest_plasma_frequency_eV": 1.32, "highest_plasma_frequency_eV": 1.47, "resistivity_times_mean_free_path_along_best_axis_1e-16_ohm_m2": 77.0, "resistivity_times_mean_free_path_along_worst_axis_1e-16_ohm_m2": 128}, "structure": {"cell": {"a": 3.327, "c": 15.639}, "sites": [["Ag", "1a", 0, 0, 0], ["Au", "1b", 0, 0, 0.5], ["Ta", "2d", "1/3", "2/3", 0.2526], ["S", "2c", 0, 0, 0.1537], ["S", "2c", 0, 0, 0.3511]], "relaxed_in": "r²SCAN", "starting_structure": "a calculated one from the Open Quantum Materials Database"}, "ground_state": {"method": "r²SCAN", "program": "dft", "energy_above_hull_meV_per_atom": 27, "magnetic_order": "none"}, "notes_on_the_results": {"notes": ["The plasma frequency is 1.47 eV in the ab plane and 1.32 along c, with a root mean square of 1.42. On their own k-mesh, these sums have 0.12 states per eV and atom at the Fermi level.", "The resistivity times λ is 77.0 × 10⁻¹⁶ Ω m² in the ab plane and 128 along c, with a harmonic mean of 88.7.", "In this method it has few carriers, whose number rests on a slight overlap of the bands, so these figures are only rough."]}, "run_times": {"this_property": ["r²SCAN single point with band energies (8 atoms, 288 k-points, bands at 62 k-points): 19 s on 4 vCPUs (Intel Xeon).", "r²SCAN single point with band energies, 4 runs (8 atoms, 288 k-points): from 7 s (bands at 182 k-points) to 14 s (bands at 320 k-points) on 16 vCPUs (Intel Xeon), summing to 43 s.", "BoltzTraP2, band interpolation and Boltzmann transport, 3 runs (8 atoms, 3 bands): from 3 s (62 irreducible k-points) to 7 s (423 irreducible k-points) on 4 vCPUs (Intel Xeon), summing to 15 s.", "Together these used 14 vCPU-minutes."]}}